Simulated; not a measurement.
{"formula": "Rb4Ag3F10", "space_group": "I4/mmm", "property": "electric field gradients and quadrupole couplings", "method": {"name": "r²SCAN", "program": "dft", "known_error": "In our tests on 74 crystals, none a known magnet or with a U, 83 quadrupole couplings lay typically 10% from the measured ones, but small ones can be far off, and in four salts with nearly degenerate d orbitals Fe's Mössbauer splittings were mostly 1.6 to 3 times too large."}, "notes": ["The gradients are for atoms at rest. Vzz is the tensor's principal value of largest size. A coupling is the size of eQVzz/h, for the isotope's tabulated quadrupole moment Q (Stone, IAEA, INDC(NDS)-0833, 2021). A site's number counts its element's sites in the structure's order.", "The gradients are those of the magnetic state, whose order, uneven filling of the orbitals or slight distortion can give a site a gradient or an asymmetry that the structure's symmetry forbids. Where it makes a site's atoms differ, the largest is given. An NQR line leaves out the hyperfine field of that order, which would split it.", "The remaining notes are on the crystal's structure and ground state.", "Without a U, r²SCAN can turn an insulating oxide or halide with moments into a metal.", "r²SCAN can give a metal moments that are too large, or that the real one lacks, and can choose the wrong order."], "caution": "The crystal's structure or ground state is in some doubt; see the notes after the results.", "structure": {"cell": {"a": 4.366, "c": 31.028}, "sites": [["Rb", "4e", 0, 0, 0.2983], ["Rb", "4e", 0, 0, 0.4313], ["Ag", "2a", 0, 0, 0], ["Ag", "4e", 0, 0, 0.1395], ["F", "4c", 0, 0.5, 0], ["F", "4e", 0, 0, 0.0698], ["F", "4e", 0, 0, 0.2099], ["F", "8g", 0, 0.5, 0.138]], "relaxed_in": "r²SCAN", "starting_structure": "a calculated one from the Alexandria database"}, "values": {"sites": {"Rb1": {"Vzz_1e21_V_per_m2": -2.36, "asymmetry": 0.0, "Vzz_axis": "along c (towards a neighbouring F)", "isotope": "87Rb", "quadrupole_coupling_size_MHz": 7.62, "highest_NQR_line_MHz": 3.81}, "Rb2": {"Vzz_1e21_V_per_m2": 0.18, "asymmetry": 0.0, "Vzz_axis": "along c", "isotope": "87Rb", "quadrupole_coupling_size_MHz": 0.578, "highest_NQR_line_MHz": 0.289}, "Ag1": {"Vzz_1e21_V_per_m2": 1.8, "asymmetry": 0.0}, "Ag2": {"Vzz_1e21_V_per_m2": null}, "F1": {"Vzz_1e21_V_per_m2": 14.6, "asymmetry": 0.01}, "F2": {"Vzz_1e21_V_per_m2": 15.9, "asymmetry": 0.0}, "F3": {"Vzz_1e21_V_per_m2": 7.95, "asymmetry": 0.0}, "F4": {"Vzz_1e21_V_per_m2": 14.1, "asymmetry": 0.02}}}, "ground_state": {"method": "r²SCAN", "program": "dft", "energy_above_hull_meV_per_atom": 2, "magnetic_order": "ferrimagnetic", "kind_of_order_is_decided_in_this_method": false}, "notes_on_the_results": {"notes": ["In 10²¹ V/m², Vzz comes out as +1.38 (asymmetry 0.00) at Ag2. That isn't given as a value, since it changes much with the k-points.", "At Rb2, a coarser mesh of k-points changes the gradient by 9%.", "At Ag1, F1, F2, F3 and F4, a coarser mesh of k-points may change the gradient by up to a quarter, or by 0.04 × 10²¹ V/m² where it is small.", "The remaining notes are on the crystal's structure and ground state.", "The magnetic order is undecided, since the lowest states are too close to rank with confidence."]}, "run_times": {"this_property": ["r²SCAN single point with electric field gradients, 2 runs (17 atoms, spin-polarised): 37 s (675 k-points) and 55 s (288 k-points) on 16 vCPUs."]}}